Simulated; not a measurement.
{"formula": "Sr3Mg2", "space_group": "R-3c", "property": "electric field gradients and quadrupole couplings", "method": {"name": "r²SCAN", "program": "dft", "known_error": "In our tests on 74 crystals, none a known magnet or with a U, 83 quadrupole couplings lay typically 10% from the measured ones, but small ones can be far off, and in four salts with nearly degenerate d orbitals Fe's Mössbauer splittings were mostly 1.6 to 3 times too large."}, "notes": ["The gradients are for atoms at rest. Vzz is the tensor's principal value of largest size. A coupling is the size of eQVzz/h, for the isotope's tabulated quadrupole moment Q (Stone, IAEA, INDC(NDS)-0833, 2021)."], "caution": "Some of these results are doubtful; see the notes after them.", "values": {"sites": {"Sr": {"Vzz_1e21_V_per_m2": -1.09, "asymmetry": 0.73, "isotope": "87Sr", "quadrupole_coupling_size_MHz": 8.03, "highest_NQR_line_MHz": 1.28}, "Mg": {"Vzz_1e21_V_per_m2": -0.18, "asymmetry": 0.3, "Vzz_axis": "at 81° to its shortest bond (to Mg)", "isotope": "25Mg", "quadrupole_coupling_size_MHz": 0.864, "highest_NQR_line_MHz": 0.255}}}, "structure": {"cell": {"a": 10.632, "c": 12.657}, "sites": [["Sr", "18e", 0.3254, 0, 0.25], ["Mg", "12c", 0, 0, 0.1242]], "relaxed_in": "r²SCAN", "starting_structure": "a calculated one from the Open Quantum Materials Database"}, "ground_state": {"method": "r²SCAN", "program": "dft", "energy_above_hull_meV_per_atom": null, "magnetic_order": "antiferromagnetic"}, "notes_on_the_results": {"notes": ["At Mg, a coarser mesh of k-points changes the gradient by 17%.", "At Sr, a coarser mesh of k-points may change the gradient by up to a quarter, or by 0.04 × 10²¹ V/m² where it is small.", "The gradients are those of the magnetic state, whose order, uneven filling of the orbitals or slight distortion can give a site a gradient or an asymmetry that the structure's symmetry forbids. Where it makes a site's atoms differ, the largest is given. Vzz runs from −1.09 to +0.79 at Sr. An NQR line leaves out the hyperfine field of that order, which would split it.", "The remaining notes are on the crystal's structure and ground state.", "Each spin is spread over several atoms or lies between them. The spin density's absolute value adds up to 1.62 μB per formula unit, and the moments within atomic spheres, without their signs, to 0.10. The state that counts as parallel spins has a net moment of 0.45 μB per formula unit. DFT often gives a metal weak moments that the real one lacks, so this one's may not be real.", "In its magnetic order, a distortion strains the crystal by up to 1.0% and shifts atoms by up to 0.06 Å, which is averaged out in the structure that is given."]}, "run_times": {"this_property": ["r²SCAN single point with electric field gradients, 2 runs (20 atoms, spin-polarised): 11 min (216 k-points) and 16 min (120 k-points) on 16 vCPUs (Intel Xeon).", "r²SCAN single point with electric field gradients (20 atoms, 216 k-points, spin-polarised): 20 min on 32 vCPUs (Intel Xeon).", "r²SCAN single point with electric field gradients (20 atoms, 120 k-points, spin-polarised): 30 min on 4 vCPUs (Intel Xeon).", "Together these used 20 vCPU-hours."]}}